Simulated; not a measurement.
{"formula": "Ca4Nb2O9", "space_group": "P2_1/c", "property": "band gap under pressure", "method": {"name": "r²SCAN, from cells of slightly less and more volume with the shape and atoms relaxed, at 0 K", "program": "dft", "known_error": "In our tests of r²SCAN on nine mostly stiff crystals without moments, the gap's dE/d ln V was on average 1.0 eV from the measured one and its dE/dP 7 meV per GPa, though a soft crystal's error per GPa can be many times that."}, "notes": ["The remaining notes are on the crystal's structure and ground state.", "In a wide-gap oxide of Ti, V, Nb, Ta, Mo or W, the gap in r²SCAN is typically 0 to 15% below the measured edge of absorption, by our tests."], "caution": "Some of these results are doubtful; see the notes after them.", "values": {"gap_slope_with_pressure_meV_per_GPa": null, "gap_slope_with_log_volume_eV": null, "least_direct_gap_slope_with_log_volume_eV": -0.06, "hydrostatic_bulk_modulus_GPa": 130}, "structure": {"cell": {"a": 9.82, "b": 5.522, "c": 17.049, "beta": 123.98}, "sites": [["Ca", "2a", 0, 0, 0], ["Ca", "2d", 0.5, 0, 0.5], ["Ca", "4e", 0.0449, 0.0204, 0.3917], ["Ca", "4e", 0.2865, 0.5022, 0.7705], ["Ca", "4e", 0.3776, 0.0165, 0.0738], ["Nb", "4e", 0.1768, 0.5103, 0.3371], ["Nb", "4e", 0.3301, 0.5082, 0.1621], ["O", "4e", 0.0474, 0.7005, 0.7502], ["O", "4e", 0.1244, 0.616, 0.4246], ["O", "4e", 0.1714, 0.1699, 0.5515], ["O", "4e", 0.1995, 0.7019, 0.6291], ["O", "4e", 0.2232, 0.0926, 0.7342], ["O", "4e", 0.2636, 0.2096, 0.4026], ["O", "4e", 0.3798, 0.6778, 0.3989], ["O", "4e", 0.4435, 0.6183, 0.1066], ["O", "4e", 0.479, 0.2133, 0.2175]], "relaxed_in": "r²SCAN", "starting_structure": "a calculated one from the Materials Project"}, "ground_state": {"method": "r²SCAN", "program": "dft", "energy_above_hull_meV_per_atom": 0, "band_gap_eV": 3.9, "magnetic_order": "none"}, "notes_on_the_results": {"notes": ["With 2% less and more volume (steps of 0.02 in ln V), and the shape and atoms relaxed, the pressure changes by +2.79 and −2.43 GPa, which is a bulk modulus of 130 GPa. Each 1% of volume changes a by 0.34%, b by 0.31% and c by 0.36%, and the angles too.", "The r²SCAN gap changes by +21 meV when squeezed and by −11 meV when stretched. Those make no single slope. The squeezed side alone gives a dE/d ln V of −1.07 eV and the stretched side −0.54, and neither counts as a result.", "The least direct gap changes by +1 meV when squeezed and by −1 meV when stretched, so its dE/d ln V is −0.06 eV and its dE/dP is 0.5 meV per GPa.", "A slope of under 1 eV in the volume is within the method's error, so even its sign is unsure."]}, "run_times": {"this_property": ["r²SCAN relaxation in a fixed cell, 7 runs (60 atoms, 60 k-points): from 39 s (1 step) to 93 s (5 steps) on 16 vCPUs (AMD EPYC), summing to 8.7 min.", "r²SCAN single point with band energies, 3 runs (60 atoms, 16 k-points): from 32 s (bands at 38 k-points) to 42 s (bands at 49 k-points) on 16 vCPUs (AMD EPYC), summing to 1.9 min.", "Together these used 2.8 vCPU-hours."]}}